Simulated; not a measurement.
{"formula": "Ac3Si2S8I", "space_group": "C2/c", "property": "point defect", "of": {"defect": "interstitial H"}, "method": {"name": "HSE06 supercell at one k-point, with the atoms held where r²SCAN+rVV10 left them after a search in PBEsol, and corrected for its size", "program": "VASP 6.6.1, with our DFT code for the band gap and the permittivities, and pydefect 0.10.1 for the correction", "known_error": "Hydrogen's levels were 0.09 eV from measured ones on average in eight semiconductors, though in wide gaps it came out deep where a shallow state is also seen."}, "notes": ["Charges from +1 to −1 were calculated, in a supercell of 84 atoms whose images lie 11.1 Å apart. There, at one mean-value k-point, away from Γ, VASP relaxed eleven defect structures with PBEsol, and then, with r²SCAN+rVV10, the best at each charge that the defect held. A relaxation stops, often at its first step in the second functional, once it is predicted to gain under 4 meV more in the first or 8 meV in the second, and that gain is counted. One that runs out of steps may have up to 50 meV left. The size correction (after Kumagai and Oba) uses a static permittivity of 10.8 to 12.1 by axis.", "Only its likeliest places were calculated, so a lower one may have been missed. Only the nearest neighbours are listed, so longer bonds may be left out.", "The remaining notes are on the crystal's structure and ground state.", "The gap in r²SCAN+rVV10 is typically 20 to 30% too narrow, by our tests."], "caution": "Some of these results are doubtful; see the notes after them.", "values": {"host_band_gap_eV": 4.01, "stable_charges": [1, -1], "transition_levels": [{"charges": "+1/-1", "above_valence_band_eV": 2.48, "below_conduction_band_eV": 1.53}]}, "structure": {"cell": {"a": 16.533, "b": 8.113, "c": 11.149, "beta": 98.15}, "sites": [["Ac", "4e", 0, 0.0891, 0.25], ["Ac", "8f", 0.1953, 0.3831, 0.6782], ["Si", "8f", 0.1599, 0.0374, 0.0304], ["S", "8f", 0.0702, 0.1467, 0.5416], ["S", "8f", 0.1457, 0.2379, 0.1461], ["S", "8f", 0.1515, 0.1042, 0.8459], ["S", "8f", 0.2223, 0.4313, 0.4146], ["I", "4e", 0, 0.5155, 0.25]], "relaxed_in": "r²SCAN+rVV10", "starting_structure": "a guess, made by putting other elements into another crystal's structure, and relaxing or resizing it with learned potentials"}, "ground_state": {"method": "r²SCAN+rVV10", "program": "our DFT code", "energy_above_hull_meV_per_atom": 0, "magnetic_order": "none"}, "notes_on_the_results": {"notes": ["VASP then ran HSE06 on four of the defect's structures and on the perfect cell, with the atoms held. Those are the states that were stable in r²SCAN or might become so, and the hybrid hasn't tested any other charge. The valence-band top is the perfect cell's highest level, moved by r²SCAN's step from its k-point to the true top, and the gap of 4.0 eV is HSE06's by our DFT code. These values leave out spin–orbit coupling, which narrows the ground state's gap by 0.08 eV.", "As the Fermi level rises through the gap, the defect's charge goes from +1 to −1. (+1/−1) lies 2.48 eV above the valence-band top and 1.53 eV below the conduction-band bottom. It takes more than one electron at once (negative U), and there the charge 0 lies 0.86 eV higher.", "Counting from the valence-band top, the study from r²SCAN+rVV10's energies, in the same gap, has (+1/−1) at 2.45 eV.", "At a charge of +1, it has 1 S at 1.36 Å. At a charge of −1, it has 2 Ac at 2.28 to 2.43 Å, 1 Si at 2.51 Å and 4 S at 2.58 to 2.74 Å.", "HSE06 often makes so wide a gap too narrow, by a few tenths of an eV or, in the widest, by over 2 eV, so levels may lie further from one edge or both than is given, and one just inside the true gap may be missed."]}, "run_times": {"this_property": ["Our DFT code, r²SCAN single point (28 atoms, 18 k-points): 1.7 min on 4 vCPUs (Intel Xeon).", "Our DFT code, r²SCAN single point (28 atoms, 64 k-points): 20 s on 16 vCPUs (AMD EPYC).", "Our DFT code, r²SCAN single point with band energies, 4 runs (28 atoms): from 19 s (18 k-points, bands at 24 k-points) to 1.9 min (18 k-points, bands at 50 k-points) on 16 vCPUs, summing to 3.4 min.", "Our DFT code, HSE06 single point with band energies (28 atoms, 9 k-points, bands at 1 k-point): 5.7 min on 32 vCPUs (Intel Xeon).", "Our DFT code, r²SCAN DFPT Γ-point phonons, permittivity and Born charges with their ground state (28 atoms, 18 k-points, 144-point k-mesh for the field's response in a reduced basis): 85 min on 16 vCPUs (Intel Xeon).", "pydefect, finite-size charge corrections, 19 runs: 2 to 5 s each on 4 vCPUs, summing to 52 s.", "Its runs, timed or not, include those on the perfect crystal, and the semilocal search for the defect's structures."]}}